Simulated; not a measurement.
{"formula": "Dy3CuGeS7", "space_group": "P6_3", "property": "Raman spectrum", "method": {"name": "harmonic modes at Γ, from force constants, Born charges and Raman tensors by perturbation theory in r²SCAN, with Placzek's formula for a powder's areas at 532 nm and 300 K, off resonance", "program": "Our DFT code, with our own scripts for the modes, their symmetries and their areas", "known_error": "In our tests on 40 insulators, half of 110 measured Raman lines were met within 1.4%, and nine in ten within 7%; the line of largest area was the one that is measured strongest in 8 of 10 crystals (whose spectra we took from memory), and no efficiency was set against a measured one."}, "notes": ["Strongest means of largest area. Widths aren't calculated, and a narrow line may stand taller.", "Only a few kinds of bond are examined in naming a mode's motion, so it may also stretch others.", "Copper's filled 3d levels lie too high in r²SCAN, which often makes the gap far too narrow, so the electrons' response may be several times too large.", "Our tests of these vibrations against measurement had no crystal with a partly filled 4f shell in the core.", "Stability away from Γ wasn't calculated.", "The remaining notes are on the crystal's structure and ground state.", "Dy is calculated as trivalent, with its 4f electrons held in the core, so their moment and levels are left out. Its PAW file is pslibrary's, regenerated with an added f projector that was set by agreement with VASP.", "r²SCAN puts Cu's and Ag's filled d levels too high, so such a compound's gap is typically 0.6 to 1.1 eV too narrow, and can close."], "caution": "Some of these results are doubtful; see the notes after them.", "values": {"lines_allowed_by_symmetry": 34, "strongest_line_cm-1": 370, "strongest_line_percent_of_area": 47, "strongest_line_efficiency_1e-9_per_cm_per_sr": 1900, "total_efficiency_1e-9_per_cm_per_sr": 3900, "lines": [{"frequency_cm-1": 47, "symmetry": "A", "area_percent_of_strongest": null, "kinetic_energy_and_motion": "Dy 84%"}, {"frequency_cm-1": 71, "symmetry": "A", "area_percent_of_strongest": 3, "kinetic_energy_and_motion": "Cu 81%"}, {"frequency_cm-1": 75, "symmetry": "E2", "area_percent_of_strongest": "<1", "kinetic_energy_and_motion": "Dy 88%"}, {"frequency_cm-1": 76, "symmetry": "E1", "area_percent_of_strongest": "<1", "kinetic_energy_and_motion": "Dy 92%"}, {"frequency_cm-1": 84, "symmetry": "E2", "area_percent_of_strongest": "<1", "kinetic_energy_and_motion": "Dy 83%"}, {"frequency_cm-1": 100, "symmetry": "E2", "area_percent_of_strongest": 1, "kinetic_energy_and_motion": "Dy 87%"}, {"frequency_cm-1": 102, "symmetry": "E1", "area_percent_of_strongest": "<1", "kinetic_energy_and_motion": "Dy 76%"}, {"frequency_cm-1": 113, "symmetry": "E2", "area_percent_of_strongest": "<1", "kinetic_energy_and_motion": "Cu 41%, S 31%"}, {"frequency_cm-1": 114, "symmetry": "E1", "area_percent_of_strongest": "<1", "kinetic_energy_and_motion": "Ge 41%, S 30%, Dy 20%"}, {"frequency_cm-1": 126, "symmetry": "E1", "area_percent_of_strongest": 6, "kinetic_energy_and_motion": "Cu 42%, Dy 32%, S 25%"}, {"frequency_cm-1": 129, "symmetry": "E2", "area_percent_of_strongest": 1, "kinetic_energy_and_motion": "Ge 37%, S 28%, Cu 23%"}, {"frequency_cm-1": 133, "symmetry": "A", "area_percent_of_strongest": 7, "kinetic_energy_and_motion": "S 38%, Ge 34%, Dy 28%"}, {"frequency_cm-1": 144, "symmetry": "A", "area_percent_of_strongest": 8, "kinetic_energy_and_motion": "Dy 82%"}, {"frequency_cm-1": 176, "symmetry": "A", "area_percent_of_strongest": 6, "kinetic_energy_and_motion": "S 71%, Dy 21%"}, {"frequency_cm-1": 179, "symmetry": "E1", "area_percent_of_strongest": 11, "kinetic_energy_and_motion": "S 88%"}, {"frequency_cm-1": 190, "symmetry": "E2", "area_percent_of_strongest": "<1", "kinetic_energy_and_motion": "S 95%"}, {"frequency_cm-1": 204, "symmetry": "E1", "area_percent_of_strongest": 5, "kinetic_energy_and_motion": "S 95%"}, {"frequency_cm-1": 213, "symmetry": "A", "area_percent_of_strongest": "<1", "kinetic_energy_and_motion": "S 88%"}, {"frequency_cm-1": 216, "symmetry": "E2", "area_percent_of_strongest": 5, "kinetic_energy_and_motion": "S 94%"}, {"frequency_cm-1": 222, "symmetry": "E1", "area_percent_of_strongest": 21, "kinetic_energy_and_motion": "S 91%"}, {"frequency_cm-1": 225, "symmetry": "E2", "area_percent_of_strongest": "<1", "kinetic_energy_and_motion": "S 96%"}, {"frequency_cm-1": 238, "symmetry": "A", "area_percent_of_strongest": 1, "kinetic_energy_and_motion": "S 88%"}, {"frequency_cm-1": 243, "symmetry": "E1", "area_percent_of_strongest": 1, "kinetic_energy_and_motion": "S 85%"}, {"frequency_cm-1": 256, "symmetry": "E2", "area_percent_of_strongest": 5, "kinetic_energy_and_motion": "S 92%"}, {"frequency_cm-1": 256, "symmetry": "A", "area_percent_of_strongest": 3, "kinetic_energy_and_motion": "S 86%"}, {"frequency_cm-1": 284, "symmetry": "E2", "area_percent_of_strongest": 3, "kinetic_energy_and_motion": "S 93%"}, {"frequency_cm-1": 298, "symmetry": "E1", "area_percent_of_strongest": "<1", "kinetic_energy_and_motion": "S 98%"}, {"frequency_cm-1": 324, "symmetry": "A", "area_percent_of_strongest": 1, "kinetic_energy_and_motion": "S 99%; stretches Cu–S"}, {"frequency_cm-1": 333, "symmetry": "E2", "area_percent_of_strongest": 4, "kinetic_energy_and_motion": "S 76%, Cu 23%; stretches Cu–S"}, {"frequency_cm-1": 335, "symmetry": "E1", "area_percent_of_strongest": "<1", "kinetic_energy_and_motion": "S 74%, Cu 24%; stretches Cu–S"}, {"frequency_cm-1": 370, "symmetry": "A", "area_percent_of_strongest": 100, "kinetic_energy_and_motion": "S 100%; stretches Ge–S"}, {"frequency_cm-1": 387, "symmetry": "E1", "area_percent_of_strongest": 4, "kinetic_energy_and_motion": "S 73%, Ge 27%; stretches Ge–S"}, {"frequency_cm-1": 398, "symmetry": "E2", "area_percent_of_strongest": 5, "kinetic_energy_and_motion": "S 70%, Ge 29%; stretches Ge–S"}, {"frequency_cm-1": 428, "symmetry": "A", "area_percent_of_strongest": 5, "kinetic_energy_and_motion": "S 73%, Ge 27%; stretches Ge–S"}], "optical_modes_by_where_symmetry_allows_them": {"Raman": "12E2", "Raman and infrared": "11A + 11E1", "neither Raman nor infrared": "12B"}, "mean_electronic_permittivity": 7.13}, "structure": {"cell": {"a": 9.822, "c": 5.837}, "sites": [["Dy", "6c", 0.1357, 0.3582, 0], ["Cu", "2a", 0, 0, 0.0665], ["Ge", "2b", "1/3", "2/3", 0.4181], ["S", "2b", "1/3", "2/3", 0.7933], ["S", "6c", 0.1013, 0.2586, 0.5451], ["S", "6c", 0.0982, 0.577, 0.2587]], "relaxed_in": "r²SCAN", "starting_structure": "a calculated one from the Materials Project"}, "ground_state": {"method": "r²SCAN", "program": "our DFT code", "energy_above_hull_meV_per_atom": 0, "magnetic_order_without_4f_moments": "none"}, "notes_on_the_results": {"notes": ["Its lines under 50 cm⁻¹ aren't counted among the strongest, in the shares or in the efficiencies. They lie close to the laser's own line, and their areas go nearly as the inverse square of an unsure frequency. As calculated, and in percent of the strongest line above 50 cm⁻¹, the area is 2 at 47 cm⁻¹.", "In the vibration at 370 cm⁻¹, with the largest move of an atom taken as 0.1 Å, the first-order changes of length include +0.09 to +0.10 Å for Ge–S (2.19 to 2.22 Å long) and −0.05 to +0.01 Å for Dy–S (2.73 to 3.02 Å long, and changing most at 3.02).", "For the three strongest lines above 50 cm⁻¹, the sites with at least 15% of the kinetic energy are: S3 (75%) and S1 (24%) in the A line at 370 cm⁻¹; S3 (71%) in the E1 line at 222 cm⁻¹; S2 (75%) in the E1 line at 179 cm⁻¹. An element's sites are numbered in the structure's order.", "With a least direct gap of only 2.13 eV in r²SCAN, the Raman strengths are rough, and in our test a gap of 1.2 eV gave ZnO the wrong strongest line. They grow fast as a gap narrows, so any error in the gap shows in them, and a laser of 2.33 eV that is near the real gap, or above it, gives other strengths, by resonance.", "Polar modes are given at their transverse frequencies, with only the Raman area that is scattered within about 15 cm⁻¹ of those. Their longitudinal and oblique waves scatter at other frequencies, up to 438 cm⁻¹, and are left out of the lines, the total and the shares."]}, "run_times": {"this_property": ["Our DFT code, r²SCAN DFPT Γ-point phonons, permittivity and Born charges with their ground state (24 atoms, 45 k-points, 288-point k-mesh for the field's response in a reduced basis): 33 min on 16 vCPUs (Intel Xeon).", "Our DFT code, r²SCAN DFPT Raman tensors and χ⁽²⁾ with their ground state (24 atoms, 36 k-points, 288-point k-mesh for the field's response in a reduced basis): 59 min on 32 vCPUs (Intel Xeon).", "Together these used 41 vCPU-hours."]}}